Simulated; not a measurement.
{"formula": "La3CoWO6S3", "space_group": "P6_3/m", "property": "point defect", "of": {"defect": "Ho on La's site"}, "method": {"name": "HSE06 supercell at one k-point, with the atoms held where r²SCAN left them after a search in PBEsol, and corrected for its size, with the 4f electrons of Ho held in the core, as many as Ho³⁺ has", "program": "VASP 6.6.1, with our DFT code for the band gap and the permittivities, and pydefect 0.10.1 for the correction", "known_error": "This sort of defect wasn't checked systematically, but donors' levels deeper than 0.1 eV were 0.3 eV from measured ones on average, and anion vacancies' 0.5 eV; any level at which the 4f shell of Ho gains or loses an electron is missing, and so is any charge that needs one."}, "notes": ["Charges from +4 to −2 were calculated, in a supercell of 84 atoms whose images lie 10.9 Å apart. There, at one mean-value k-point, away from Γ, VASP relaxed 23 defect structures with PBEsol, and then, with r²SCAN, the best at each charge that the defect held. A relaxation stops, often at its first step in the second functional, once it is predicted to gain under 4 meV more in the first or 8 meV in the second, and that gain is counted. One that runs out of steps may have up to 50 meV left. The size correction (after Kumagai and Oba) uses a static permittivity of 22 to 25 by axis.", "VASP then ran HSE06 on three of the defect's structures and on the perfect cell, with the atoms held. Those are the states that were stable in r²SCAN or might become so, and the hybrid hasn't tested any other charge. The valence-band top is the perfect cell's highest level, moved by r²SCAN's step from its k-point to the true top, and the gap of 2.0 eV is HSE06's by our DFT code. These values leave out spin–orbit coupling, which hardly changes the ground state's gap.", "The remaining notes are on the crystal's structure and ground state.", "The gap in r²SCAN is typically 20 to 30% too narrow, by our tests."], "caution": "Some of these results are doubtful; see the notes after them.", "structure": {"cell": {"a": 9.385, "c": 5.539}, "sites": [["La", "6h", 0.4055, 0.09, 0.25], ["Co", "2b", 0, 0, 0], ["W", "2c", "1/3", "2/3", 0.25], ["O", "12i", 0.1626, 0.5265, 0.0259], ["S", "6h", 0.0441, 0.8318, 0.25]], "relaxed_in": "r²SCAN", "starting_structure": "a calculated one from the Alexandria database"}, "values": {}, "ground_state": {"method": "r²SCAN", "program": "our DFT code", "energy_above_hull_meV_per_atom": 0, "magnetic_order": "none"}, "notes_on_the_results": {"notes": ["Its levels in HSE06 aren't settled, since the study in r²SCAN, with self-interaction taken out, traps a hole on it, and the hybrid binds it less than that study does, and by under 0.6 eV if at all, on a structure from that study.", "Counting from the valence-band top, the study from r²SCAN's energies, in the same gap, has (+1/0) at 0.38 eV. That study's energy at a charge of +1 isn't plain r²SCAN's, whose self-interaction tends to spread a carrier. The trapped hole's energy is taken from its orbital, as calculated in the same structure without that carrier. Not all of that study's levels are settled.", "These further numbers aren't settled. By HSE06's own states, at +2, +1 and 0, the metastable (+1/0) lies 0.06 eV above the valence-band top, and (+2/0) lies 0.22 eV above the valence-band top. The energy of so spread a hole depends on the cell. At its one k-point, the perfect crystal's highest filled level lies 0.01 eV below the valence-band top, and the hole gains up to 0.10 eV by exchange with itself.", "An electron that might trap itself beside it wasn't sought. The host's Co may turn high-spin beside a defect, which wasn't sought, so lower states may have been missed."]}, "run_times": {"this_property": ["Our DFT code, HSE06 single point with band energies (28 atoms, 45 k-points, bands at 3 k-points): 6.4 min on 16 vCPUs (AMD EPYC).", "Our DFT code, r²SCAN single point with band energies (28 atoms, 54 k-points, bands at 4 k-points): 25 s on 4 vCPUs (AMD EPYC).", "Our DFT code, r²SCAN DFPT Γ-point phonons, permittivity and Born charges with their ground state (28 atoms, 96 k-points, further k-points of its own for the field's response): 2.5 min on 16 vCPUs (AMD EPYC).", "pydefect, finite-size charge corrections, 31 runs: 2 to 6 s each on 4 vCPUs, summing to 85 s.", "Its runs, timed or not, include those on the perfect crystal, and the semilocal search for the defect's structures."]}}